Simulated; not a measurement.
{"formula": "YbMgTl2", "space_group": "Fm-3m", "property": "relaxed structure and formation energy", "method": {"name": "r²SCAN", "program": "our DFT code", "known_error": "On alloys and other crystals with few anions or none in our tests, it missed measured formation enthalpies by 0.05 eV per atom and volumes by 1.5% on average. Its competing phases and elements may have used any of our builds. Put on one zero, their energies agreed within 0.13 meV per atom in nine of ten, but about one magnetic run in fifty ended in another state."}, "notes": ["A learned potential took the relaxation's first steps, and DFT finished it. No distortion of lower symmetry was looked for, except any that an order of spins or orbitals brings, so the crystal may be unstable against one.", "The values with spin–orbit coupling rest on a further run, with no atom moved. All the others leave it out. In our tests on six compounds, our DFT code and VASP differed by 0.01 eV per atom on average in the coupling's effect on the formation energy.", "The hull is built from a list of measured and predicted phases of these elements, in the same method. Most of those were relaxed by a learned potential and then loosely by DFT, which in a few left the potential's cell as it was.", "Without spin–orbit coupling, which lowers free atoms of Tl, Pb, Bi and Po, the cohesive energy is too high.", "The states at the Fermi level are averaged over about 0.1 eV.", "The formation energy is relative to fcc Yb, hcp Mg and hcp Tl.", "Our list of phases has no other structure of this formula, so none was compared.", "The relaxed crystal is itself among the listed phases, one from the Materials Project.", "r²SCAN binds trivalent Yb too weakly, by about 0.6 eV for each Yb atom beyond its usual error, and divalent YbCl₂ by 0.4, in our tests against measurement. It also puts Yb's filled 4f levels too high, which narrows the gap of a compound of divalent Yb or closes it."], "structure": {"cell": {"a": 7.385}, "sites": [["Yb", "4a", 0, 0, 0], ["Mg", "4b", 0.5, 0.5, 0.5], ["Tl", "8c", 0.25, 0.25, 0.25]], "relaxed_in": "r²SCAN", "before_relaxation": {"source": "a calculated one from the Alexandria database", "space_group": "Fm-3m", "cell": {"a": 7.479}, "sites": [["Yb", "4a", 0, 0, 0], ["Mg", "4b", 0.5, 0.5, 0.5], ["Tl", "8c", 0.25, 0.25, 0.25]]}}, "values": {"formation_energy_eV_per_atom": -0.353, "energy_above_hull_meV_per_atom": 0, "cohesive_energy_eV_per_atom": 2.33, "band_gap_eV": 0.0, "states_at_fermi_level_per_eV_per_atom": 0.29, "unenhanced_sommerfeld_coefficient_mJ_per_K2_per_mol_of_atoms": 0.68, "density_g_per_cm3": 10.0, "volume_Å3_per_atom": 25.17, "magnetic_order": "none", "formation_energy_with_spin_orbit_eV_per_atom": -0.391, "band_gap_with_spin_orbit_eV": 0.0, "states_at_fermi_level_with_spin_orbit_per_eV_per_atom": 0.4, "dimensions_of_bonding": 3, "is_polar": false, "nearest_neighbours_Å": {"Mg–Tl": 3.2, "Yb–Tl": 3.2}, "neighbours": {"Yb": "8 Tl at 3.20 Å and 6 Mg at 3.69 Å", "Mg": "8 Tl at 3.20 Å and 6 Yb at 3.69 Å", "Tl": "4 Yb at 3.20 Å, 4 Mg at 3.20 Å and 6 Tl at 3.69 Å"}, "lowest_mixture_of_other_formulas": [{"formula": "YbMgTl", "space_group": "P-62m", "share_of_atoms": 0.45, "formation_energy_eV_per_atom": -0.383, "structure_is_by_analogy": true}, {"formula": "YbTl3", "space_group": "Pm-3m", "share_of_atoms": 0.4, "formation_energy_eV_per_atom": -0.286, "structure_is_from": "the Materials Project"}, {"formula": "Mg2Tl", "space_group": "P-62m", "share_of_atoms": 0.15, "formation_energy_eV_per_atom": -0.06, "structure_is_from": "the Materials Project"}], "energy_above_that_mixture_meV_per_atom": -58}, "notes_on_the_results": {"notes": ["No lower state came from starting with parallel or opposed spins.", "It has no gap, as the valence and conduction bands overlap, by at least 0.38 eV.", "With spin–orbit coupling it has no gap, as the valence and conduction bands overlap by at least 0.20 eV. Without it there is none, as they overlap by at least 0.38 eV. The two overlaps come from different k-points, so a change in them needn't all be the coupling's."]}, "run_times": {"relaxation_and_ground_state": ["The learned potential PET-MAD, first guess at the structure, which DFT may not use (4 atoms): 14 s on 4 vCPUs (Intel Xeon).", "Our DFT code, r²SCAN single point, 8 runs: from 4 s (4 atoms, 7×7×7 k-mesh, light settings) to 16 s (8 atoms, 256 k-points, spin-polarised, light settings) on 4 vCPUs (Intel Xeon), summing to 64 s.", "Our DFT code, r²SCAN relaxation, 2 runs (4 atoms): 9 s (7×7×7 k-mesh, 5 steps) and 20 s (13×13×13 k-mesh, 4 steps) on 4 vCPUs (Intel Xeon).", "Our DFT code, r²SCAN single point with band energies, 4 runs (4 atoms, 432 k-points): from 7 s (bands at 42 k-points) to 17 s (bands at 257 k-points) on 4 vCPUs (Intel Xeon), summing to 46 s.", "Our DFT code, r²SCAN single point with density of states (4 atoms, 11×11×11 k-mesh): 10 s on 4 vCPUs (Intel Xeon).", "Our DFT code, r²SCAN+SOC single point with density of states (4 atoms, 11×11×11 k-mesh): 10 s on 16 vCPUs (Intel Xeon).", "Our DFT code, r²SCAN+SOC single point with band energies (4 atoms, 11×11×11 k-mesh, bands at 11 k-points): 20 s on 4 vCPUs (Intel Xeon).", "Together these used 15 vCPU-minutes."]}}